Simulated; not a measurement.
{"formula": "Ba2Re6S11", "space_group": "R-3c", "property": "spin–orbit splittings at the band edges", "method": {"name": "r²SCAN with spin–orbit coupling", "program": "dft", "known_error": "In our tests on 11 semiconductors with no atom heavier than tellurium, r²SCAN's split-off energies were typically 5% under the measured ones (in Carrier and Wei, arXiv:cond-mat/0403409), while its gaps are usually too narrow, and its spin splittings have had only one test against measurement (Sakano et al., arXiv:1205.3005)."}, "notes": ["The bands, and so the gap, were made self-consistent with spin–orbit coupling, with no atom moved.", "The crystal has an inversion, which with time reversal keeps every level twofold, so no band's spins are split.", "Coordinates of k are in the reciprocal axes of the conventional cell.", "The remaining notes are on the crystal's structure and ground state.", "The gap in r²SCAN is typically 20 to 30% too narrow, by our tests.", "With spin–orbit coupling a gap in r²SCAN is usually too narrow, so it needn't be nearer the real one than the gap without."], "caution": "The crystal's structure or ground state is in some doubt; see the notes after the results.", "values": {"r²SCAN_gap_without_the_coupling_eV": 1.57, "r²SCAN_gap_with_the_coupling_eV": 1.46, "valence_top_at": "Γ", "conduction_bottom_at": "near k = (0.42, 0, 0.92)", "valence_spin_splitting_meV": 0, "valence_spin_splitting_coefficient_α_eV_Å": 0, "conduction_spin_splitting_meV": 0, "conduction_spin_splitting_coefficient_α_eV_Å": 0}, "structure": {"cell": {"a": 9.247, "c": 32.119}, "sites": [["Ba", "12c", 0, 0, 0.1884], ["Re", "36f", 0.0216, 0.1721, 0.4664], ["S", "12c", 0, 0, 0.0908], ["S", "18e", 0.7315, 0, 0.25], ["S", "36f", 0.0133, 0.3872, 0.1968]], "relaxed_in": "r²SCAN", "starting_structure": "a measured one from the Crystallography Open Database"}, "ground_state": {"method": "r²SCAN", "program": "dft", "energy_above_hull_meV_per_atom": 0, "magnetic_order": "none"}, "notes_on_the_results": {"notes": ["Without the coupling, neither edge is a threefold level that lies clear of the other bands, so no split-off energy is given.", "The remaining notes are on the crystal's structure and ground state.", "The ground state's band edges weren't searched for again with spin–orbit coupling, so its gap with that may be too wide."]}, "run_times": {"this_property": ["r²SCAN+SOC single point with band energies (38 atoms, 16 k-points, with a search for the band edges over many further k-points): 39 s on 16 vCPUs (AMD EPYC)."]}}